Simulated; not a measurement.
{"molecule": "IrCl(OH)", "what": "The cross section and rate for the ionisation of chloro(hydroxo)iridium by electrons, with its polarisability, in the gas", "formula": "HClIrO", "ligands": {"OH": "hydroxo"}, "about": "Each species is calculated as one molecule in vacuum, in its lowest form found. Molecules are chosen to fill series, and some have never been made.", "series": ["The ions of MCl(OH), in the gas", "The ions of Ir(OH)X, in the gas", "The ions of IrClX, in the gas", "The ions of IrClₙ(OH), in the gas", "The ions of IrCl₂₋ₙ(OH)ₙ, in the gas"], "method": {"structure": "The lowest form found of the neutral, a quartet, from starts that the learned potential OrbMol-v2 proposed. It was relaxed in ωB97X-D3(BJ), in PySCF.", "cross_section": "The binary-encounter-Bethe (BEB) model of Kim and Rudd (Phys. Rev. A 50, 3954), a formula with no fitted constant, on the binding and kinetic energies of Hartree–Fock orbitals from PySCF 2.15.1. Those are in def2-TZVP. The level with the largest share (99%) of the orbital that ωB97X-D3(BJ)'s ion lacks is moved to ωB97M-V's vertical ionisation energy, as is any that lies above that, and the others keep Hartree–Fock's energies, which are often too deep. The rates depend strongly on those levels, so they're rougher than the peak. It's the total over all the ions that a collision gives, but leaves out excitation followed by autoionisation. Orbitals of like energies are listed together. Atoms beyond Ne have that basis uncontracted, and SBKJC core potentials, after Huo and Kim (Chem. Phys. Lett. 319, 576). Ionisation from those cores is left out.", "on_G₀W₀'s_levels": "The same sum, on ωB97X-D3(BJ)'s orbitals in that basis, with their binding energies from PySCF's G₀W₀ (density-fitted, by analytic continuation), and with no level moved. Each estimates a band of the photoelectron spectrum, without spin–orbit coupling, though beyond about 20 eV a real band often breaks up into satellites. Levels that DFT puts deeper than 40 eV only keep DFT's energies, and are marked so. A level's make-up is Löwdin's, in the free atoms' orbitals. Each spin has levels of its own, which only roughly stand for the ion's multiplets.", "dipole_and_polarisability": "ωB97M-V without its VV10 term, in PySCF, with all electrons in x2c-TZVPPall and diffuse functions. The polarisability is the electronic part alone, from the dipole in small static fields."}, "checks_against_measurements": ["On 1 measured peak cross section of a transition metal's compound, BEB on Hartree–Fock's levels is off by 0.30 Å² (2.0%), but that is too few to judge. BEB on G₀W₀'s levels is off by 9.7%.", "The rates, and the cross sections away from the peak, aren't checked.", "On 23 measured first photoelectron bands of transition metals' compounds (mostly closed shells), G₀W₀ is off by a mean of 0.25 eV (2.6%) and at most 0.7 eV, which passes the limit of 5% that was set beforehand. Their deeper levels aren't checked.", "On 16 measured polarisabilities (of hydrides, halides, three metallocenes and OsO4), ωB97M-V is off by a mean of 0.31 Å³ (3.6%), which passes the limit of 6% that was set beforehand, as do its trends. It had no case like this one, so this counts as unchecked."], "doubts": ["Some of these results are doubtful; see the notes after them."], "vertical_ionisation_energy_eV": {"ωB97M-V": 9.74, "PBE0-D3(BJ)": 9.48, "r²SCAN-D4": 9.43, "B2GP-PLYP-D3(BJ)": 9.6, "CCSD(T)": 9.68}, "Hartree–Fock_orbitals_[binding_eV,kinetic_eV,electrons]": [[10.3, 37.6, 1, "moved to the ionisation energy"], [11.7, 44.2, 2], [12.0, 38.5, 1], [12.4, 34.9, 1], [12.6, 24.8, 1], [12.8, 51.8, 1], [13.6, 42.3, 2], [13.8, 49.5, 2], [14.7, 61.3, 1], [15.1, 44.2, 1], [15.3, 48.7, 1], [15.7, 60.5, 1], [17.5, 55.2, 2], [19.3, 51.0, 1], [19.9, 50.7, 1], [29.4, 16.1, 2], [35.4, 72.8, 1], [36.2, 74.2, 1], [66.1, 61.1, 3], [72.0, 60.2, 3], [114.5, 46.3, 1], [118.8, 45.5, 1], [559.6, 794.4, 2]], "BEB_cross_section_Å²": {"10 eV": 0.0161, "12 eV": 0.168, "15 eV": 1.09, "20 eV": 3.22, "30 eV": 6.27, "50 eV": 8.89, "70 eV": 9.56, "100 eV": 9.49, "200 eV": 7.8, "500 eV": 4.72, "1000 eV": 2.9}, "its_peak": {"eV": 81, "Å²": 9.62}, "BEB_rate_coefficient_for_Maxwellian_electrons_m³_per_s": {"kT = 2 eV": {"value": 1.6e-16, "with_the_methods'_highest_and_lowest_ionisation_energies": [1.6e-16, 1.8e-16]}, "kT = 3 eV": {"value": 1.5e-15, "with_the_methods'_highest_and_lowest_ionisation_energies": [1.5e-15, 1.6e-15]}, "kT = 5 eV": {"value": 1.1e-14, "with_the_methods'_highest_and_lowest_ionisation_energies": [1.1e-14, 1.1e-14]}, "kT = 10 eV": {"value": 6.2e-14, "with_the_methods'_highest_and_lowest_ionisation_energies": [6.2e-14, 6.3e-14]}}, "on_G₀W₀'s_levels": {"G₀W₀_levels_[binding_eV,kinetic_eV,electrons,make-up]": [[9.5, 37.3, 1, "47% Ir 5d, 45% Ir 6s"], [10.1, 57.6, 1, "40% Ir 5d, 35% Cl 3p"], [10.3, 51.9, 1, "39% Ir 5d, 36% Cl 3p"], [10.4, 57.8, 1, "95% Ir 5d"], [10.7, 39.7, 1, "45% Ir 5d, 39% Ir 6s"], [11.7, 59.4, 1, "96% Ir 5d"], [11.8, 33.4, 2, "68% Cl 3p, 26% O 2p"], [12.4, 46.1, 1, "42% Cl 3p, 30% Ir 5d"], [12.6, 54.1, 1, "71% Ir 5d"], [12.7, 40.4, 2, "52% Cl 3p, 34% O 2p"], [12.8, 45.0, 1, "49% O 2p, 28% Ir 5d"], [13.8, 38.8, 1, "57% Cl 3p, 27% Ir 5d"], [13.9, 44.1, 1, "38% O 2p, 38% Cl 3p"], [14.6, 51.7, 1, "56% Ir 5d, 34% O 2p"], [14.9, 52.5, 1, "41% O 2p, 41% Ir 5d"], [17.8, 52.3, 1, "63% O 2p"], [18.2, 52.3, 1, "60% O 2p"], [24.9, 16.3, 2, "90% Cl 3s"], [30.8, 74.0, 1, "75% O 2s"], [31.5, 75.2, 1, "76% O 2s"], [60.3, 61.1, 3, "99% Ir 5p", "DFT's"], [62.7, 60.8, 3, "99% Ir 5p", "DFT's"], [104.8, 46.9, 2, "99% Ir 5s", "DFT's"], [523.9, 793.9, 2, "100% O 1s", "DFT's"]], "BEB_cross_section_Å²": {"10 eV": 0.0351, "12 eV": 0.493, "15 eV": 2.02, "20 eV": 4.68, "30 eV": 8.15, "50 eV": 10.9, "70 eV": 11.6, "100 eV": 11.3, "200 eV": 9.15, "500 eV": 5.46, "1000 eV": 3.34}, "its_peak": {"eV": 76, "Å²": 11.6}, "BEB_rate_coefficient_for_Maxwellian_electrons_m³_per_s": {"kT = 2 eV": 3.1e-16, "kT = 3 eV": 2.6e-15, "kT = 5 eV": 1.7e-14, "kT = 10 eV": 8.3e-14}, "agreement": "Its first level, at 9.48 eV, is 3% below ωB97M-V's vertical ionisation energy without its spin–orbit shift. Its peak is 20% above that on Hartree–Fock's levels, and its rate at kT = 3 eV is 68% above theirs."}, "in_ωB97M-V": {"dipole_moment_D": 1.86, "mean_polarisability_Å³": 8.71}, "atoms_in_ωB97X-D3(BJ)_Å": "Ir 0.000 0.000 0.000; Cl -1.723 1.110 -0.781; O 1.451 -1.078 0.503; H 1.792 -1.847 0.043", "notes_on_the_results": {"doubts": ["The lowest state of IrCl(OH)⁺ at the neutral's structure differs from the neutral's by more than one electron's orbital, so a spectrum's first strong band may be another's."]}, "run_times": ["ωB97X-D3(BJ) relaxations of a neutral species, with its vibrations, and its single points in four functionals and with spin–orbit coupling, and its ions at that structure, its Hartree–Fock orbitals and its dipole in small fields, in PySCF (4 atoms): 1,009 s on 4 vCPUs (AMD EPYC).", "ωB97X-D3(BJ) single points of a neutral and its cation, with the neutral's Hartree–Fock orbitals and G0W0 levels, in PySCF (4 atoms): 62 s on 4 vCPUs (AMD EPYC)."]}